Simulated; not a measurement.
{"formula": "MgSiF6", "space_group": "R-3", "property": "refractive index and optical absorption", "method": {"name": "r²SCAN by independent particles, moved to HSE06's gap, without excitons, local fields, phonons or spin–orbit coupling", "program": "dft", "known_error": "In our tests on 54 crystals with direct gaps over 1.2 eV, it missed the refractive index measured below the gap by 3% on average, while Abbe numbers were about a quarter too high, and absorption near the edge was often only half the measured."}, "notes": ["The onsets rest on HSE06's gap, which is too narrow in such halides, and leave out excitons, which lower a real edge and so take back part of that error. In our tests on five, that gap lay from 1.5 eV under the measured edge of absorption to 0.3 above it.", "The remaining notes are on the crystal's structure and ground state.", "The gap of a halide in r²SCAN is typically 25 to 35% too narrow, by our tests."], "structure": {"cell": {"a": 4.945, "c": 12.714}, "sites": [["Mg", "3a", 0, 0, 0], ["Si", "3b", 0, 0, 0.5], ["F", "18f", 0.0287, 0.4235, 0.2434]], "relaxed_in": "r²SCAN", "starting_structure": "a calculated one, made by putting other elements into a structure from the Materials Project or the Crystallography Open Database and relaxing it with the learned potential PET-OMat"}, "values": {"refractive_index_at_long_wavelengths": 1.36, "electronic_permittivity": 1.85, "refractive_index_at_589_nm": 1.36, "birefringence_at_long_wavelengths": 0.001, "birefringence_at_589_nm": 0.001, "abbe_number": 160, "onset_of_direct_absorption_at_1_per_μm_eV": 10.96, "onset_above_band_gap_eV": 0.55, "onset_of_direct_absorption_at_10_per_μm_eV": 11.32, "direct_absorption_at_589_nm_per_μm": 0, "efficiency_of_an_ideal_solar_cell_0.5_μm_thick_by_direct_absorption_percent": 0.0}, "ground_state": {"method": "r²SCAN", "program": "dft", "energy_above_hull_meV_per_atom": 0, "magnetic_order": "none"}, "notes_on_the_results": {"notes": ["Every transition is moved up by 1.45 eV, which makes the least direct gap 10.41 eV, as in HSE06. That is also its band gap.", "The transition across r²SCAN's least direct gap, at Γ, is forbidden or nearly so: its Kane energy 2|p|²/m is under 0.01 eV. The first transition at that point whose mean Kane energy is 1 eV or more lies 0.56 eV higher.", "Direct absorption that is under 1 per μm, but can still matter in a thick piece, begins at the least direct gap of 10.41 eV.", "The polarisations' onsets lie close together: their spread, from where one reaches 1 per μm to where all do, is 0.01 eV.", "Up to 17 eV, the mean ε₂, smoothed, has a peak of 0.84 at 14.4 eV."]}, "run_times": {"this_property": ["HSE06 single point with band energies (8 atoms, 4×4×4 k-mesh, bands at 1 k-point): 7 s on 16 vCPUs (AMD EPYC).", "r²SCAN single point with independent-particle optics, 2 runs (8 atoms, 6×6×6 k-mesh): 6 s (1 k-point for the optics, 20 empty bands) and 2.5 min (28 empty bands) on 4 vCPUs (AMD EPYC).", "Together these used 12 vCPU-minutes."]}}